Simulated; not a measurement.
{"formula": "GdAg2Zn3", "space_group": "P6/mmm", "property": "orbital make-up of the electronic states", "method": {"name": "r²SCAN, with Löwdin's projections of the states", "program": "our DFT code", "known_error": "In our tests on 61 crystals, our DFT code and VASP agreed within 0.05 eV on a centre and 1 point on a share nine times in ten, but another choice of orbitals often changes a share by 10 to 60% of itself, and typically moves a centre by 0.1 eV, or by 0.3 for an early metal's d and 0.7 for a metal's p."}, "notes": ["Our DFT code projects the states on free atoms' orbitals, made orthogonal by Löwdin's method, and our own script averages over energy, so counts and shares are approximate.", "A shell's centre is the mean energy of the middle 80% of its filled states, over all its element's atoms, and its marks are the means around their 10% and 90% points. Its count includes its share of the bonds, so a formally empty shell has one too.", "In our tests against measurement (in arXiv:1505.05245 and arXiv:2007.11150), r²SCAN put the d states of Zn and Cd 1.6 to 3.2 eV too high.", "r²SCAN puts Gd's filled 4f states about 3 eV too high, and its empty ones too low.", "Energies are from the Fermi level, and states are counted down to −12 eV, or −17 for Gd 5d and Zn 3d. A shell may have gaps between its marks, so its centre is a mean and needn't be a level. Weight in a distant band can pull a mark far out, and the centre too.", "Densities of states are of both spins, and are converged to about 5%, except beside narrow peaks and in dips. Those at the Fermi level are averaged over about 0.1 eV, so beside a steep edge they take in its tail.", "The d shell of Gd is wide enough to take in part of the neighbours' states, so its weight in the filled states and at the Fermi level can be too high.", "These states are calculated without spin–orbit coupling, which would split Gd 4f.", "The remaining notes are on the crystal's structure and ground state.", "r²SCAN can choose the wrong magnetic order in a metal."], "caution": "Some of these results are doubtful; see the notes after them.", "values": {"filled_shells": {"Gd 5d": {"electrons_per_atom": 2.6, "centre_eV": -2.06, "lower_mark_eV": -6.4, "upper_mark_eV": -0.2}, "Gd 4f": {"electrons_per_atom": 7.0, "centre_eV": -5.78, "lower_mark_eV": -5.9, "upper_mark_eV": -5.6}, "Ag 4d": {"electrons_per_atom": 9.8, "centre_eV": -5.43, "lower_mark_eV": -6.6, "upper_mark_eV": -4.5}, "Zn 3d": {"electrons_per_atom": 10.0, "centre_eV": -7.48, "lower_mark_eV": -8.0, "upper_mark_eV": -6.8}}, "states_at_the_fermi_level_per_eV_per_atom": 0.44, "mean_states_per_eV_per_atom_in_ranges_from_the_fermi_level": {"−1.5 to 0 eV": 0.41, "−0.3 to 0 eV": 0.48, "0 to 0.3 eV": 0.39, "0 to 1.5 eV": 1.04}, "shares_at_the_fermi_level_percent": {"Gd 5d": 44, "Ag 4d": 4, "Gd 4f": 2, "Zn 3d": 1, "the rest": 49}, "states_at_the_fermi_level_per_eV_per_atom_of_its_element": {"Gd 5d": 1.16, "Gd 4f": 0.061, "Ag 4d": 0.047, "Zn 3d": 0.008}}, "structure": {"cell": {"a": 5.319, "c": 4.438}, "sites": [["Gd", "1a", 0, 0, 0], ["Ag", "2c", "1/3", "2/3", 0], ["Zn", "3g", 0.5, 0, 0.5]], "relaxed_in": "r²SCAN", "starting_structure": "a calculated one from the Alexandria database"}, "ground_state": {"method": "r²SCAN", "program": "our DFT code", "energy_above_hull_meV_per_atom": 9, "magnetic_order": "antiferromagnetic", "kind_of_order_is_decided_in_this_method": false}, "notes_on_the_results": {"notes": ["Within 1.5 eV of the Fermi level the density of states, per eV and atom and averaged over about 0.1 eV, is highest (4.85) at +1.35 eV. It stays above half of that from +1.27 to +1.48 eV. Within 1.5 eV of the Fermi level it is lowest (0.27) at −1.35 eV.", "The rest of the states lies in shells that aren't named, such as most elements' outer s, or in no orbital, as between the atoms. At the Fermi level it is so large that the named shells are a poor description. Most metals' empty p shells aren't projected on, so their neighbours' counts and shares take in part of that weight.", "The remaining notes are on the crystal's structure and ground state.", "The magnetic order is undecided, since the lowest states are too close to rank with confidence."]}, "run_times": {"this_property": ["Our DFT code, r²SCAN single point with density of states (12 atoms, 256 k-points, 1,568-point k-mesh for the density of states, spin-polarised): 41 s on 16 vCPUs (Intel Xeon)."]}}